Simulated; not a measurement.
{"formula": "SrBiNbO6", "space_group": "P-31c", "property": "orbital make-up of the electronic states", "method": {"name": "r²SCAN, with Löwdin's projections of the states", "program": "our DFT code", "known_error": "In our tests on 61 crystals, our DFT code and VASP agreed within 0.05 eV on a centre and 1 point on a share nine times in ten, but another choice of orbitals often changes a share by 10 to 60% of itself, and typically moves a centre by 0.1 eV, or by 0.3 for an early metal's d and 0.7 for a metal's p."}, "notes": ["Our DFT code projects the states on free atoms' orbitals, made orthogonal by Löwdin's method, and our own script averages over energy, so counts and shares are approximate.", "A shell's centre is the mean energy of the middle 80% of its filled states, over all its element's atoms, and its marks are the means around their 10% and 90% points. Its count includes its share of the bonds, so a formally empty shell has one too.", "What a shell has below the lowest energy that is counted, as in the 2s bands of N, O and F, is left out, so its count can be short.", "Energies are from the valence-band top, and states are counted down to −12 eV, or −17 for Bi 6s. A shell may have gaps between its marks, so its centre is a mean and needn't be a level. Weight in a distant band can pull a mark far out, and the centre too.", "The shares of the highest filled and the lowest empty state are means over any states that are degenerate with them. Those within 0.3 eV can differ, since a flatter band nearby can outweigh that state.", "The rest of the states lies in shells that aren't named, such as most elements' outer s, or in no orbital, as between the atoms. Most metals' empty p shells aren't projected on, so their neighbours' counts and shares take in part of that weight.", "The empty d shell of Sr is projected on for the shares, and not for the counts.", "The d shell of Sr is wide enough to take in part of the neighbours' states, so its weight in the filled states can be too high.", "These states are calculated without spin–orbit coupling, which would split Bi 6p.", "The remaining notes are on the crystal's structure and ground state.", "The gap in r²SCAN is typically 20 to 30% too narrow, by our tests."], "structure": {"cell": {"a": 5.479, "c": 10.586}, "sites": [["Sr", "2b", 0, 0, 0], ["Bi", "2c", "1/3", "2/3", 0.25], ["Nb", "2d", "2/3", "1/3", 0.25], ["O", "12i", 0.0139, 0.386, 0.6436]], "relaxed_in": "r²SCAN", "starting_structure": "a calculated one from the Alexandria database"}, "values": {"filled_shells": {"Bi 6s": {"electrons_per_atom": 1.0, "centre_eV": -8.14, "lower_mark_eV": -8.2, "upper_mark_eV": -6.5}, "Bi 6p": {"electrons_per_atom": 1.0, "centre_eV": -3.65, "lower_mark_eV": -4.2, "upper_mark_eV": -1.7}, "Nb 4d": {"electrons_per_atom": 2.5, "centre_eV": -3.01, "lower_mark_eV": -4.2, "upper_mark_eV": -1.4}, "O 2p": {"electrons_per_atom": 5.0, "centre_eV": -1.57, "lower_mark_eV": -3.9, "upper_mark_eV": -0.2}}, "shares_within_0.3_eV_of_the_valence_band_top_percent": {"O 2p": 97, "Sr 4d": 1, "the rest": 2}, "shares_within_0.3_eV_of_the_conduction_band_bottom_percent": {"O 2p": 39, "Bi 6s": 24, "Nb 4d": 24, "Sr 4d": 1, "the rest": 12}, "shares_of_the_highest_filled_state_percent": {"O 2p": 97, "Sr 4d": 1, "the rest": 2}, "shares_of_the_lowest_empty_state_percent": {"O 2p": 35, "Bi 6s": 23, "Nb 4d": 23, "Sr 4d": 2, "the rest": 17}}, "ground_state": {"method": "r²SCAN", "program": "our DFT code", "energy_above_hull_meV_per_atom": 87, "magnetic_order": "none"}, "run_times": {"this_property": ["Our DFT code, r²SCAN single point with density of states, 2 runs (18 atoms, 108 k-points, 864-point k-mesh for the density of states): 17 to 19 s each on 16 vCPUs (AMD EPYC).", "Of these, the runs added for the analysis of the shells (methods run: r²SCAN) used 4.5 vCPU-minutes.", "Of these, the runs added for the analysis of the band edges (methods run: r²SCAN) used 5.1 vCPU-minutes.", "A calculation may also rest on runs that weren't added for it."]}}